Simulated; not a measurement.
{"material": "amorphous Hf₀.₆Ta₀.₄O₂.₂ on Ga₂AsP", "family": "amorphous insulators on silicon, germanium and other cubic channels", "design": {"channel": "Ga2AsP", "host": "Hf", "guest": "Ta", "share": 0.4, "nitrogen": 0}, "what": "one periodic stack of amorphous Hf₀.₆Ta₀.₄O₂.₂ and Ga₂AsP(001), with two interfaces", "formula": "Ga48Hf21Ta14As20O89P20", "method": "A stack is periodic, with two abrupt interfaces on Ga₂AsP(001), and has no native oxide, interlayer, hydrogen or fixed charge. Both of the channel's faces end in Ga. The insulator has just enough extra anions to take the electrons of the faces' cut bonds. The channel is an unstrained, ordered cell of eight atoms, and not a random alloy. The insulator was melted and quenched between the faces by the learned potential PET-MAD, with every mass set to 25 u, under restraints that keep the channel whole, its back bonds free of anions, the anions apart and the film unpolarised. Then r²SCAN relaxed it for up to about eight steps at one k-point, with the channel's inner planes held, and lined up the two sides by the potentials at their atoms. The insulator's edges are medians over 6 cells of the glass alone, which PET-MAD quenched and r²SCAN relaxed. They are from PBE0 with 1/ε∞ of exact exchange, in one snapshot of PET-MAD's zero-point and 300 K vibrations. The channel's edges are HSE06's at r²SCAN's lattice, with the valence edge raised as spin–orbit coupling raises r²SCAN's. The code is our DFT code, but for the channel's lattice and spin–orbit shift and the glass's ε∞, which are VASP's.", "check_against_measurements": {"summary": "This method failed its check, against internal photoemission from one group on 12 channels and photoemission from seven groups on silicon. Between channels, a change in the insulator's conduction edge over the channel's valence edge was 0.68 eV off (root mean square), where 0.5 was allowed and predicting no change gives 0.70. A change of insulator was 0.69 eV off for electrons, against 0.64, and 0.87 for holes, against 0.92. Without silica, both were about twice as far off as predicting no change. Against internal photoemission, the conduction edges of insulators other than silica lay 0.5 eV too low on silicon, on average, and 0.5 eV too high on germanium. Barriers for holes were 0.7 eV too high on average, and Al₂O₃'s and HfO₂'s on silicon 0.9 to 2.3 eV too high. Nine of the alloy channels weren't compared, SiGe among them. The channel's gap, which the barrier for electrons subtracts, is unchecked, as are the density, the permittivity and the bonds.", "properties": {}}, "caveats": ["The potential feels no long-range field, and it sets where the ions near the interface end up, and so the interface's dipole. Melting eight pairs again in r²SCAN moved their mean barriers by up to 0.7 eV, and the standard errors leave that out.", "A stack has a gap if r²SCAN gives it over 0.3 eV at its one k-point. The others are averaged in, and the mean is unsound if they are the majority.", "By our own rule, a cell is partly crystallised if its cations' strongest Bragg peak is over half a perfect crystal's. Glassy ones have 0.15 to 0.4 of it, and some lie between.", "The hybrid's gaps of these glasses can miss those of real films by about 2 eV either way. Silica's is 9.9 eV against a measured 8.9 (Afanas'ev and Stesmans, 2000)."], "this_stack": {"electron_barrier_ev": 1.574, "hole_barrier_ev": 2.521, "r2scan_gap_at_one_k_point_ev": 2.134}, "mean_of_all_stacks": {"electron_barrier_ev": 1.275, "hole_barrier_ev": 2.821, "percent_with_a_gap": 90.0}, "partly_crystallised": false, "strongest_bragg_peak_of_the_cations": 0.295, "mean_atom_of_the_channel_faces": {"bonds_to_insulator_anions": 2.062, "bonds_to_insulator_cations": 0.062, "bonds_along_the_face": 0.0, "share_with_under_four_bonds": 0.0}, "largest_force_left_ev_angstrom": 0.047, "quench_ps": 13.8, "structure_from_learned_potential": {"lattice_angstrom": [[11.115, 0.0, 0.0], [0.0, 11.115, 0.0], [0.0, 0.0, 30.545]], "sites_fractional": [["Ga", 0.9963, 0.0275, 0.4602], ["Ga", 0.2359, 0.2141, 0.4648], ["Ga", 0.0203, 0.5028, 0.4522], ["Ga", 0.2098, 0.7458, 0.4587], ["Ga", 0.516, 0.0103, 0.4484], ["Ga", 0.7357, 0.2291, 0.463], ["Ga", 0.5018, 0.5059, 0.4548], ["Ga", 0.7222, 0.7279, 0.4479], ["P", 0.1377, 0.3665, 0.4127], ["As", 0.364, 0.119, 0.4092], ["P", 0.1089, 0.8828, 0.4131], ["As", 0.3634, 0.6321, 0.4136], ["P", 0.6223, 0.3686, 0.4144], ["As", 0.867, 0.1307, 0.4094], ["P", 0.6241, 0.8732, 0.4059], ["As", 0.876, 0.6179, 0.4096], ["Ga", 0.006, 0.2524, 0.3654], ["Ga", 0.2382, 0.9935, 0.3642], ["Ga", 0.0008, 0.7512, 0.3646], ["Ga", 0.247, 0.4998, 0.3654], ["Ga", 0.5013, 0.2495, 0.3658], ["Ga", 0.748, 0.001, 0.3627], ["Ga", 0.4963, 0.7459, 0.3638], ["Ga", 0.7409, 0.4928, 0.3654], ["P", 0.125, 0.125, 0.3184], ["As", 0.375, 0.375, 0.3184], ["P", 0.125, 0.625, 0.3184], ["As", 0.375, 0.875, 0.3184], ["P", 0.625, 0.125, 0.3184], ["As", 0.875, 0.375, 0.3184], ["P", 0.625, 0.625, 0.3184], ["As", 0.875, 0.875, 0.3184], ["Ga", 0.0044, 0.0, 0.2729], ["Ga", 0.2456, 0.25, 0.2729], ["Ga", 0.0044, 0.5, 0.2729], ["Ga", 0.2456, 0.75, 0.2729], ["Ga", 0.5044, 0.0, 0.2729], ["Ga", 0.7456, 0.25, 0.2729], ["Ga", 0.5044, 0.5, 0.2729], ["Ga", 0.7456, 0.75, 0.2729], ["P", 0.125, 0.375, 0.2274], ["As", 0.375, 0.125, 0.2274], ["P", 0.125, 0.875, 0.2274], ["As", 0.375, 0.625, 0.2274], ["P", 0.625, 0.375, 0.2274], ["As", 0.875, 0.125, 0.2274], ["P", 0.625, 0.875, 0.2274], ["As", 0.875, 0.625, 0.2274], ["Ga", 0.0044, 0.25, 0.1819], ["Ga", 0.2456, 0.0, 0.1819], ["Ga", 0.0044, 0.75, 0.1819], ["Ga", 0.2456, 0.5, 0.1819], ["Ga", 0.5044, 0.25, 0.1819], ["Ga", 0.7456, 0.0, 0.1819], ["Ga", 0.5044, 0.75, 0.1819], ["Ga", 0.7456, 0.5, 0.1819], ["P", 0.125, 0.125, 0.1365], ["As", 0.375, 0.375, 0.1365], ["P", 0.125, 0.625, 0.1365], ["As", 0.375, 0.875, 0.1365], ["P", 0.625, 0.125, 0.1365], ["As", 0.875, 0.375, 0.1365], ["P", 0.625, 0.625, 0.1365], ["As", 0.875, 0.875, 0.1365], ["Ga", 0.0038, 0.9998, 0.0917], ["Ga", 0.2491, 0.2496, 0.0915], ["Ga", 0.0004, 0.5063, 0.0877], ["Ga", 0.25, 0.7464, 0.0898], ["Ga", 0.5063, 0.9966, 0.0898], ["Ga", 0.7438, 0.2539, 0.089], ["Ga", 0.5048, 0.5021, 0.0878], ["Ga", 0.751, 0.7444, 0.0882], ["P", 0.1336, 0.3807, 0.0472], ["As", 0.3846, 0.1312, 0.0455], ["P", 0.1292, 0.8778, 0.0474], ["As", 0.3759, 0.6264, 0.0396], ["P", 0.6335, 0.3859, 0.0407], ["As", 0.8755, 0.1233, 0.0455], ["P", 0.6263, 0.8671, 0.0429], ["As", 0.8776, 0.632, 0.0352], ["Ga", 0.0249, 0.2423, 0.0075], ["Ga", 0.2404, 0.0172, 0.0061], ["Ga", 0.0214, 0.7682, 0.9945], ["Ga", 0.2603, 0.4813, 0.9955], ["Ga", 0.5028, 0.2662, 0.9981], ["Ga", 0.7373, 0.0055, 0.0009], ["Ga", 0.5258, 0.7304, 0.994], ["Ga", 0.7357, 0.5174, 0.9857], ["Hf", 0.2372, 0.6781, 0.7481], ["O", 0.712, 0.9596, 0.8282], ["O", 0.2629, 0.9651, 0.9475], ["O", 0.8884, 0.1576, 0.799], ["O", 0.7384, 0.7819, 0.5042], ["Ta", 0.5805, 0.6756, 0.8913], ["O", 0.5715, 0.8675, 0.7687], ["Ta", 0.7902, 0.9105, 0.5455], ["O", 0.9058, 0.8177, 0.8207], ["O", 0.6358, 0.4118, 0.6589], ["Ta", 0.2699, 0.2534, 0.6971], ["Hf", 0.7394, 0.1052, 0.6737], ["O", 0.3892, 0.66, 0.7765], ["O", 0.62, 0.6176, 0.8348], ["O", 0.338, 0.2188, 0.5127], ["O", 0.1709, 0.9725, 0.6585], ["Hf", 0.3452, 0.9788, 0.6431], ["O", 0.599, 0.1874, 0.6942], ["O", 0.4871, 0.5303, 0.8993], ["O", 0.1421, 0.2769, 0.8104], ["O", 0.4416, 0.9359, 0.6932], ["O", 0.988, 0.6843, 0.8956], ["O", 0.4945, 0.2701, 0.5694], ["O", 0.7389, 0.2202, 0.8944], ["O", 0.9196, 0.4236, 0.7765], ["O", 0.3387, 0.1596, 0.6551], ["O", 0.4276, 0.4627, 0.5078], ["Ta", 0.978, 0.215, 0.6361], ["Ta", 0.6318, 0.117, 0.9232], ["Hf", 0.0284, 0.161, 0.8424], ["O", 0.1081, 0.274, 0.6719], ["O", 0.733, 0.9785, 0.7263], ["O", 0.9592, 0.1488, 0.9062], ["Hf", 0.0794, 0.4417, 0.8084], ["O", 0.745, 0.73, 0.7619], ["O", 0.1161, 0.6201, 0.483], ["Hf", 0.5249, 0.9709, 0.8221], ["O", 0.2727, 0.1732, 0.7479], ["O", 0.6076, 0.525, 0.7336], ["Ta", 0.3607, 0.368, 0.551], ["O", 0.5294, 0.7208, 0.7062], ["Hf", 0.9964, 0.2761, 0.5337], ["O", 0.0406, 0.1557, 0.586], ["Ta", 0.1475, 0.6292, 0.9083], ["O", 0.4616, 0.9591, 0.5023], ["Hf", 0.6371, 0.6027, 0.6725], ["O", 0.9618, 0.6411, 0.5765], ["O", 0.179, 0.3839, 0.5462], ["O", 0.2451, 0.4925, 0.9336], ["Hf", 0.5647, 0.3479, 0.7159], ["O", 0.1572, 0.5264, 0.7596], ["Ta", 0.8761, 0.3176, 0.9121], ["O", 0.1829, 0.1267, 0.879], ["Hf", 0.3954, 0.3841, 0.9107], ["O", 0.3467, 0.8084, 0.6128], ["O", 0.2465, 0.7561, 0.8945], ["Ta", 0.6014, 0.8762, 0.6987], ["O", 0.1174, 0.1195, 0.9826], ["O", 0.9876, 0.7852, 0.6671], ["O", 0.6393, 0.9753, 0.6489], ["O", 0.6177, 0.1241, 0.9868], ["Hf", 0.3713, 0.85, 0.5455], ["O", 0.2351, 0.8299, 0.5083], ["O", 0.3865, 0.371, 0.708], ["O", 0.3428, 0.9741, 0.8426], ["Ta", 0.3441, 0.6289, 0.6246], ["Hf", 0.3008, 0.1526, 0.8201], ["O", 0.9731, 0.3298, 0.9612], ["Hf", 0.5661, 0.6655, 0.7748], ["O", 0.1186, 0.6516, 0.9707], ["O", 0.5211, 0.2569, 0.9337], ["O", 0.8546, 0.2476, 0.7062], ["O", 0.3554, 0.4581, 0.6043], ["O", 0.5173, 0.6231, 0.625], ["Hf", 0.5148, 0.111, 0.5403], ["O", 0.9875, 0.881, 0.9481], ["O", 0.8013, 0.561, 0.6398], ["Ta", 0.7813, 0.8829, 0.7792], ["O", 0.4945, 0.7989, 0.8582], ["Hf", 0.8905, 0.8282, 0.8911], ["O", 0.5247, 0.0211, 0.8918], ["O", 0.7969, 0.2175, 0.6246], ["O", 0.372, 0.362, 0.9792], ["O", 0.7178, 0.7618, 0.5807], ["O", 0.8996, 0.9687, 0.5038], ["Hf", 0.8644, 0.7317, 0.6209], ["O", 0.4695, 0.7071, 0.5402], ["O", 0.1499, 0.8523, 0.7351], ["O", 0.2789, 0.6397, 0.6802], ["O", 0.9803, 0.443, 0.5071], ["O", 0.7814, 0.4454, 0.9335], ["Hf", 0.0928, 0.0316, 0.9242], ["O", 0.0224, 0.9542, 0.8642], ["Hf", 0.0921, 0.5596, 0.5463], ["O", 0.1321, 0.044, 0.8001], ["O", 0.893, 0.8999, 0.5926], ["O", 0.6243, 0.6077, 0.474], ["O", 0.5995, 0.1379, 0.4786], ["O", 0.8358, 0.2438, 0.5108], ["Ta", 0.8335, 0.2854, 0.7645], ["O", 0.1437, 0.5278, 0.8585], ["O", 0.4023, 0.0146, 0.5804], ["O", 0.6707, 0.3109, 0.7692], ["Ta", 0.0646, 0.8877, 0.8002], ["O", 0.3563, 0.2905, 0.8586], ["O", 0.4714, 0.1233, 0.7994], ["Ta", 0.0411, 0.9214, 0.6924], ["O", 0.7336, 0.7501, 0.8982], ["O", 0.4802, 0.7859, 0.9392], ["Hf", 0.7619, 0.4059, 0.6096], ["O", 0.6712, 0.0258, 0.5552], ["O", 0.6843, 0.4833, 0.5606], ["Hf", 0.369, 0.8858, 0.9004], ["O", 0.9453, 0.9265, 0.7514], ["O", 0.2251, 0.6341, 0.5787], ["O", 0.158, 0.7539, 0.8063], ["O", 0.7505, 0.9946, 0.9395], ["O", 0.7262, 0.7652, 0.67], ["O", 0.6261, 0.6258, 0.9639], ["O", 0.9602, 0.3469, 0.86], ["Hf", 0.633, 0.6463, 0.5408], ["O", 0.945, 0.3628, 0.5968], ["O", 0.9423, 0.0602, 0.6681], ["O", 0.0847, 0.1604, 0.487]]}, "structure_after_r2scan": {"lattice_angstrom": [[11.115, 0.0, 0.0], [0.0, 11.115, 0.0], [0.0, 0.0, 30.545]], "sites_fractional": [["Ga", 0.9994, 0.0269, 0.4601], ["Ga", 0.2388, 0.2172, 0.4644], ["Ga", 0.0218, 0.5052, 0.4523], ["Ga", 0.2126, 0.7472, 0.4589], ["Ga", 0.5181, 0.0107, 0.449], ["Ga", 0.7374, 0.2298, 0.4629], ["Ga", 0.5043, 0.5072, 0.4554], ["Ga", 0.7253, 0.7292, 0.448], ["P", 0.1385, 0.3683, 0.4127], ["As", 0.3666, 0.1195, 0.4095], ["P", 0.1113, 0.8835, 0.4131], ["As", 0.3655, 0.6332, 0.4141], ["P", 0.6234, 0.3696, 0.4145], ["As", 0.8688, 0.1306, 0.4096], ["P", 0.6257, 0.8739, 0.4062], ["As", 0.8775, 0.6191, 0.4095], ["Ga", 0.0068, 0.2527, 0.3654], ["Ga", 0.2397, 0.9949, 0.3642], ["Ga", 0.0025, 0.752, 0.3646], ["Ga", 0.248, 0.501, 0.3654], ["Ga", 0.5026, 0.2499, 0.3658], ["Ga", 0.7488, 0.0018, 0.3628], ["Ga", 0.4978, 0.7469, 0.364], ["Ga", 0.7414, 0.4938, 0.3653], ["P", 0.125, 0.125, 0.3184], ["As", 0.375, 0.375, 0.3184], ["P", 0.125, 0.625, 0.3184], ["As", 0.375, 0.875, 0.3184], ["P", 0.625, 0.125, 0.3184], ["As", 0.875, 0.375, 0.3184], ["P", 0.625, 0.625, 0.3184], ["As", 0.875, 0.875, 0.3184], ["Ga", 0.0044, 0.0, 0.2729], ["Ga", 0.2456, 0.25, 0.2729], ["Ga", 0.0044, 0.5, 0.2729], ["Ga", 0.2456, 0.75, 0.2729], ["Ga", 0.5044, 0.0, 0.2729], ["Ga", 0.7456, 0.25, 0.2729], ["Ga", 0.5044, 0.5, 0.2729], ["Ga", 0.7456, 0.75, 0.2729], ["P", 0.125, 0.375, 0.2274], ["As", 0.375, 0.125, 0.2274], ["P", 0.125, 0.875, 0.2274], ["As", 0.375, 0.625, 0.2274], ["P", 0.625, 0.375, 0.2274], ["As", 0.875, 0.125, 0.2274], ["P", 0.625, 0.875, 0.2274], ["As", 0.875, 0.625, 0.2274], ["Ga", 0.0044, 0.25, 0.1819], ["Ga", 0.2456, 0.0, 0.1819], ["Ga", 0.0044, 0.75, 0.1819], ["Ga", 0.2456, 0.5, 0.1819], ["Ga", 0.5044, 0.25, 0.1819], ["Ga", 0.7456, 0.0, 0.1819], ["Ga", 0.5044, 0.75, 0.1819], ["Ga", 0.7456, 0.5, 0.1819], ["P", 0.125, 0.125, 0.1365], ["As", 0.375, 0.375, 0.1365], ["P", 0.125, 0.625, 0.1365], ["As", 0.375, 0.875, 0.1365], ["P", 0.625, 0.125, 0.1365], ["As", 0.875, 0.375, 0.1365], ["P", 0.625, 0.625, 0.1365], ["As", 0.875, 0.875, 0.1365], ["Ga", 0.0045, 0.9991, 0.0919], ["Ga", 0.2496, 0.2481, 0.092], ["Ga", 0.001, 0.5058, 0.0882], ["Ga", 0.2505, 0.7449, 0.0902], ["Ga", 0.507, 0.9961, 0.0904], ["Ga", 0.7442, 0.2523, 0.0896], ["Ga", 0.505, 0.5019, 0.0883], ["Ga", 0.7512, 0.7432, 0.0886], ["P", 0.1342, 0.3796, 0.0483], ["As", 0.3844, 0.1293, 0.0462], ["P", 0.1292, 0.8749, 0.0481], ["As", 0.3752, 0.6244, 0.0401], ["P", 0.6326, 0.3832, 0.0421], ["As", 0.8754, 0.1223, 0.046], ["P", 0.6253, 0.8658, 0.0441], ["As", 0.8775, 0.6291, 0.036], ["Ga", 0.0265, 0.24, 0.0089], ["Ga", 0.2408, 0.0139, 0.0074], ["Ga", 0.023, 0.7624, 0.9955], ["Ga", 0.26, 0.4782, 0.9962], ["Ga", 0.5032, 0.2633, 0.9991], ["Ga", 0.7357, 0.0042, 0.0027], ["Ga", 0.5267, 0.728, 0.9953], ["Ga", 0.7336, 0.5128, 0.988], ["Hf", 0.2365, 0.6749, 0.7489], ["O", 0.7115, 0.9562, 0.8308], ["O", 0.2646, 0.9624, 0.9487], ["O", 0.8811, 0.1543, 0.8053], ["O", 0.745, 0.78, 0.5047], ["Ta", 0.5816, 0.673, 0.8926], ["O", 0.5717, 0.8666, 0.7701], ["Ta", 0.7945, 0.9104, 0.5459], ["O", 0.9073, 0.8146, 0.8219], ["O", 0.6426, 0.4119, 0.6607], ["Ta", 0.2728, 0.2543, 0.6979], ["Hf", 0.7455, 0.1098, 0.6778], ["O", 0.3896, 0.6575, 0.776], ["O", 0.6209, 0.6171, 0.8356], ["O", 0.3403, 0.22, 0.5126], ["O", 0.1759, 0.9686, 0.66], ["Hf", 0.3494, 0.9776, 0.6436], ["O", 0.6002, 0.1878, 0.6961], ["O", 0.4897, 0.5271, 0.9007], ["O", 0.1411, 0.2745, 0.8119], ["O", 0.4503, 0.935, 0.6923], ["O", 0.9888, 0.678, 0.8966], ["O", 0.4969, 0.2687, 0.57], ["O", 0.7409, 0.2169, 0.896], ["O", 0.9148, 0.4232, 0.7808], ["O", 0.3426, 0.1574, 0.6571], ["O", 0.4333, 0.4642, 0.509], ["Ta", 0.9871, 0.2139, 0.6342], ["Ta", 0.6325, 0.1151, 0.9245], ["Hf", 0.0284, 0.1593, 0.8448], ["O", 0.1122, 0.2756, 0.671], ["O", 0.7352, 0.9817, 0.7296], ["O", 0.9605, 0.1465, 0.9088], ["Hf", 0.0787, 0.4387, 0.8096], ["O", 0.7461, 0.7326, 0.762], ["O", 0.118, 0.622, 0.4827], ["Hf", 0.5245, 0.9679, 0.8238], ["O", 0.2705, 0.1735, 0.7487], ["O", 0.6111, 0.5258, 0.7348], ["Ta", 0.3644, 0.3672, 0.5511], ["O", 0.5352, 0.721, 0.7072], ["Hf", 0.0005, 0.2763, 0.5322], ["O", 0.0472, 0.1536, 0.5839], ["Ta", 0.1492, 0.6243, 0.9091], ["O", 0.4633, 0.9599, 0.5029], ["Hf", 0.6411, 0.602, 0.6738], ["O", 0.9688, 0.6402, 0.5781], ["O", 0.1822, 0.3844, 0.5453], ["O", 0.2463, 0.488, 0.9342], ["Hf", 0.568, 0.3484, 0.7178], ["O", 0.1571, 0.5231, 0.7605], ["Ta", 0.8781, 0.3146, 0.9144], ["O", 0.1827, 0.1223, 0.8807], ["Hf", 0.3965, 0.3812, 0.9119], ["O", 0.3495, 0.807, 0.6136], ["O", 0.2473, 0.7529, 0.8967], ["Ta", 0.61, 0.8759, 0.6998], ["O", 0.1171, 0.1154, 0.9846], ["O", 0.9891, 0.7887, 0.6685], ["O", 0.6529, 0.977, 0.6511], ["O", 0.6184, 0.1237, 0.9884], ["Hf", 0.3747, 0.8496, 0.5463], ["O", 0.2388, 0.8298, 0.5087], ["O", 0.3904, 0.3704, 0.7095], ["O", 0.3428, 0.9709, 0.844], ["Ta", 0.346, 0.6272, 0.6252], ["Hf", 0.3008, 0.1494, 0.8216], ["O", 0.9774, 0.3298, 0.9628], ["Hf", 0.5668, 0.6657, 0.7757], ["O", 0.1193, 0.6447, 0.9718], ["O", 0.5218, 0.2547, 0.935], ["O", 0.8463, 0.2426, 0.7153], ["O", 0.355, 0.4556, 0.6052], ["O", 0.5182, 0.6213, 0.627], ["Hf", 0.5187, 0.1103, 0.5408], ["O", 0.9882, 0.8756, 0.9492], ["O", 0.8075, 0.5617, 0.6414], ["Ta", 0.7829, 0.8834, 0.7815], ["O", 0.4944, 0.7962, 0.8594], ["Hf", 0.8931, 0.822, 0.8924], ["O", 0.5246, 0.0186, 0.8935], ["O", 0.8062, 0.2221, 0.6292], ["O", 0.3735, 0.3607, 0.9804], ["O", 0.724, 0.7604, 0.5812], ["O", 0.9026, 0.9695, 0.504], ["Hf", 0.8702, 0.7324, 0.6214], ["O", 0.4774, 0.7101, 0.541], ["O", 0.1507, 0.8501, 0.7369], ["O", 0.2793, 0.6372, 0.6807], ["O", 0.9821, 0.4443, 0.5069], ["O", 0.7806, 0.4394, 0.9365], ["Hf", 0.0936, 0.0277, 0.9262], ["O", 0.023, 0.9505, 0.8661], ["Hf", 0.0968, 0.5599, 0.5459], ["O", 0.1322, 0.042, 0.802], ["O", 0.8984, 0.8997, 0.5928], ["O", 0.6288, 0.6076, 0.474], ["O", 0.6016, 0.1386, 0.4788], ["O", 0.8394, 0.2441, 0.5104], ["Ta", 0.8241, 0.2853, 0.7724], ["O", 0.1481, 0.5248, 0.8588], ["O", 0.4078, 0.0134, 0.5814], ["O", 0.6604, 0.313, 0.7744], ["Ta", 0.0665, 0.8852, 0.8017], ["O", 0.3561, 0.2863, 0.8601], ["O", 0.4708, 0.1199, 0.8008], ["Ta", 0.0445, 0.9234, 0.694], ["O", 0.7358, 0.7448, 0.9001], ["O", 0.4823, 0.7831, 0.9402], ["Hf", 0.769, 0.4083, 0.6113], ["O", 0.6755, 0.0262, 0.5559], ["O", 0.6911, 0.4846, 0.5621], ["Hf", 0.3703, 0.8828, 0.9019], ["O", 0.9472, 0.9264, 0.7534], ["O", 0.231, 0.6335, 0.5777], ["O", 0.1596, 0.7508, 0.8076], ["O", 0.7485, 0.9922, 0.9418], ["O", 0.7308, 0.7648, 0.6706], ["O", 0.6268, 0.6229, 0.966], ["O", 0.9623, 0.3468, 0.8627], ["Hf", 0.6395, 0.6461, 0.5405], ["O", 0.951, 0.3614, 0.5962], ["O", 0.9492, 0.0648, 0.6701], ["O", 0.0878, 0.1611, 0.486]]}, "definitions": "The barrier for holes is the channel's valence edge less the insulator's, and that for electrons is the insulator's conduction edge less the channel's. By our own rule, the glass's valence edge passes over one filled level for every 20 anions, which in oxides usually puts it 0.2 to 0.7 eV under the highest, and with nitrogen can put it further. Its conduction edge passes over up to as many empty levels that are spread over fewer than ten atoms.", "run_times": ["r²SCAN and HSE06 on the channel's crystal in our DFT code (8 atoms): 49 s on 16 vCPUs (AMD EPYC).", "melt, quench and vibrations of the glass with PET-MAD, 6 runs (96 atoms): 2,324 to 2,488 s each on 4 vCPUs (AMD EPYC).", "r²SCAN relaxation of the glass in our DFT code, 6 runs (96 atoms): 133 to 468 s each on 16 vCPUs (AMD EPYC, Intel Xeon).", "levels of the glass in our DFT code, once with HSE06 and twice with dielectric-dependent PBE0, 6 runs (96 atoms): 323 to 641 s each on 16 vCPUs (AMD EPYC, Intel Xeon).", "melt and quench of the insulator on the channel with PET-MAD, 10 runs (212 atoms): 892 to 2,143 s each on 16 vCPUs (AMD EPYC).", "r²SCAN relaxation of the stack in our DFT code, 10 runs (212 atoms): 195 to 753 s each on 16 vCPUs (AMD EPYC, Intel Xeon)."]}